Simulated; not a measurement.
{"formula": "InSn2Bi", "space_group": "R3m", "property": "orbital make-up of the electronic states", "method": {"name": "r²SCAN+rVV10, with Löwdin's projections of the states", "program": "our DFT code", "known_error": "In our tests on 61 crystals, our DFT code and VASP agreed within 0.05 eV on a centre and 1 point on a share nine times in ten, but another choice of orbitals often changes a share by 10 to 60% of itself, and typically moves a centre by 0.1 eV, or by 0.3 for an early metal's d and 0.7 for a metal's p."}, "notes": ["Our DFT code projects the states on free atoms' orbitals, made orthogonal by Löwdin's method, and our own script averages over energy, so counts and shares are approximate.", "A shell's centre is the mean energy of the middle 80% of its filled states, over all its element's atoms, and its marks are the means around their 10% and 90% points. Its count includes its share of the bonds, so a formally empty shell has one too.", "Energies are from the Fermi level, and states are counted down to −17 eV. A shell may have gaps between its marks, so its centre is a mean and needn't be a level. Weight in a distant band can pull a mark far out, and the centre too.", "Densities of states are of both spins, and are converged to about 5%, except beside narrow peaks and in dips. Those at the Fermi level are averaged over about 0.1 eV, so beside a steep edge they take in its tail.", "The rest of the states lies in shells that aren't named, such as most elements' outer s, or in no orbital, as between the atoms.", "These states are calculated without spin–orbit coupling, which would split Bi 6p, In 5p and Sn 5p."], "structure": {"cell": {"a": 4.471, "c": 21.042}, "sites": [["In", "3a", 0, 0, 0], ["Sn", "3a", 0, 0, 0.2505], ["Sn", "3a", 0, 0, 0.4082], ["Bi", "3a", 0, 0, 0.8299]], "relaxed_in": "r²SCAN+rVV10", "starting_structure": "a calculated one from the Alexandria database"}, "values": {"filled_shells": {"In 5s": {"electrons_per_atom": 1.3, "centre_eV": -5.22, "lower_mark_eV": -8.9, "upper_mark_eV": -1.5}, "In 5p": {"electrons_per_atom": 1.8, "centre_eV": -3.76, "lower_mark_eV": null, "upper_mark_eV": -0.6}, "Sn 5s": {"electrons_per_atom": 1.6, "centre_eV": -6.82, "lower_mark_eV": -9.7, "upper_mark_eV": -2.1}, "Sn 5p": {"electrons_per_atom": 2.4, "centre_eV": -2.9, "lower_mark_eV": -8.2, "upper_mark_eV": -0.6}, "Bi 6s": {"electrons_per_atom": 1.8, "centre_eV": -10.88, "lower_mark_eV": -12.1, "upper_mark_eV": -4.9}, "Bi 6p": {"electrons_per_atom": 3.0, "centre_eV": -2.95, "lower_mark_eV": -7.2, "upper_mark_eV": -0.7}}, "states_at_the_fermi_level_per_eV_per_atom": 0.44, "mean_states_per_eV_per_atom_in_ranges_from_the_fermi_level": {"−1.5 to 0 eV": 0.51, "−0.3 to 0 eV": 0.48, "0 to 0.3 eV": 0.44, "0 to 1.5 eV": 0.48}, "shares_at_the_fermi_level_percent": {"Sn 5p": 44, "Bi 6p": 22, "In 5p": 16, "Sn 5s": 9, "In 5s": 5, "Bi 6s": 2, "the rest": 2}, "states_at_the_fermi_level_per_eV_per_atom_of_its_element": {"In 5s": 0.088, "In 5p": 0.28, "Sn 5s": 0.078, "Sn 5p": 0.39, "Bi 6s": 0.041, "Bi 6p": 0.39}}, "ground_state": {"method": "r²SCAN+rVV10", "program": "our DFT code", "energy_above_hull_meV_per_atom": 127, "magnetic_order": "none"}, "notes_on_the_results": {"notes": ["Part of In 5p lies far down, among the s bands, which pull its lower mark down to −9.0 eV, so that isn't given as a value.", "Within 1.5 eV of the Fermi level the density of states, per eV and atom and averaged over about 0.1 eV, is highest (0.58) at −1.05 eV. Within 1.5 eV of the Fermi level it is lowest (0.43) at −0.55 eV."]}, "run_times": {"this_property": ["Our DFT code, r²SCAN+rVV10 single point with density of states (4 atoms, 9×9×9 k-mesh, 17×17×17 k-mesh for the density of states): 23 s on 16 vCPUs (Intel Xeon)."]}}